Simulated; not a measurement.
{"formula": "Ho5S7", "space_group": "C2/m", "property": "relaxed structure and formation energy", "method": {"name": "r²SCAN", "program": "our DFT code", "known_error": "On compounds of trivalent lanthanides with 4f in the core in our tests, it missed measured volumes by 1.5% and five formation enthalpies by 0.1 eV per atom on average. Its competing phases and elements may have used one too. Put on one zero, their energies agreed within 0.13 meV per atom in nine of ten, but about one magnetic run in fifty ended in another state."}, "notes": ["A learned potential took the relaxation's first steps, and DFT finished it. No distortion of lower symmetry was looked for, except any that an order of spins or orbitals brings, so the crystal may be unstable against one.", "The hull is built from a list of measured and predicted phases of these elements, in the same method. Most of those were relaxed by a learned potential and then loosely by DFT, which in a few left the potential's cell as it was.", "The states at the Fermi level are averaged over about 0.1 eV.", "A label such as Ho1 counts that element's sites, in the structure's order.", "Our list of phases has no other structure of this formula, so none was compared.", "Ho is calculated as trivalent, with its 4f electrons held in the core, so their moment and levels are left out. Its PAW file is pslibrary's, regenerated with an added f projector that was set by agreement with VASP."], "values": {"formation_energy_eV_per_atom": -2.39, "energy_above_hull_meV_per_atom": 3, "band_gap_eV": 0.0, "states_at_fermi_level_per_eV_per_atom": 0.11, "unenhanced_sommerfeld_coefficient_mJ_per_K2_per_mol_of_atoms": 0.26, "density_g_per_cm3": 6.49, "volume_Å3_per_atom": 22.37, "magnetic_order_without_4f_moments": "none", "dimensions_of_bonding": 3, "is_polar": false, "nearest_neighbours_Å": {"Ho–S": 2.66}, "neighbours": {"Ho1 and Ho2": "6 S at 2.66 to 2.80 Å [HoS₆ octahedron, angles 84 to 96°]", "Ho3": "7 S at 2.72 to 2.93 Å [1 more S at 3.85 Å]", "S1": "4 Ho at 2.66 Å", "S2": "4 Ho (1 at 2.66, 1 at 2.67 and 2 at 2.72 Å)", "S3": "5 Ho (2 at 2.75, 1 at 2.80 and 2 at 2.91 Å)", "S4": "5 Ho (2 at 2.72, 2 at 2.80 and 1 at 2.93 Å)"}, "shortest_distances_of_other_pairs_Å": {"Ho–Ho": 3.74}, "lowest_mixture_of_other_formulas": [{"formula": "Ho3S4", "space_group": "C2/m", "share_of_atoms": 0.583, "formation_energy_eV_per_atom": -2.386, "structure_is_by_analogy": true}, {"formula": "Ho2S3", "space_group": "Ia-3", "share_of_atoms": 0.417, "formation_energy_eV_per_atom": -2.403, "structure_is_by_analogy": true}], "energy_above_that_mixture_meV_per_atom": 3}, "structure": {"cell": {"a": 12.746, "b": 3.776, "c": 11.529, "beta": 104.6}, "sites": [["Ho", "2a", 0, 0, 0], ["Ho", "4i", 0.1117, 0, 0.4214], ["Ho", "4i", 0.2999, 0, 0.1876], ["S", "2d", 0, 0.5, 0.5], ["S", "4i", 0.0416, 0, 0.7851], ["S", "4i", 0.2592, 0, 0.6471], ["S", "4i", 0.3411, 0, 0.9486]], "relaxed_in": "r²SCAN", "before_relaxation": {"source": "a calculated one from the Materials Project", "space_group": "C2/m", "cell": {"a": 12.735, "b": 3.777, "c": 11.531, "beta": 104.62}, "sites": [["Ho", "2a", 0, 0, 0], ["Ho", "4i", 0.1116, 0, 0.4214], ["Ho", "4i", 0.3003, 0, 0.1878], ["S", "2d", 0, 0.5, 0.5], ["S", "4i", 0.0411, 0, 0.785], ["S", "4i", 0.2591, 0, 0.6472], ["S", "4i", 0.3411, 0, 0.9489]]}}, "notes_on_the_results": {"notes": ["The formation energy is relative to hcp Ho (with weak ferromagnetic 5d moments in r²SCAN; another order or stacking of that metal may lie slightly lower) and orthorhombic S₈.", "The relaxed crystal is itself among the listed phases, one from the Materials Project, and the Materials Project or the COD lists a sample in its space group.", "Formation energies here have false steps from one lanthanide to the next. The energy above the hull mostly cancels these steps. These calculations overstate the lanthanides' contraction. In our r²SCAN tests against measured cells, insulators' volumes were typically 2% too large with Pr or Nd and 1 to 2% too small with Dy to Tm, against 0.5% too large with Y, La or Lu.", "No lower state came from starting with parallel spins.", "In r²SCAN the crystal came out without moments, but a metal with much Ho can have a lower state with weak 5d moments, as the element has. Its formation energy, and any height above the hull, would then be slightly too high."]}, "run_times": {"relaxation_and_ground_state": ["Our DFT code, r²SCAN single point, 2 runs (12 atoms): 5 s (120 k-points, light settings) and 6 s (36 k-points, spin-polarised) on 4 vCPUs (AMD EPYC).", "Our DFT code, r²SCAN single point, 3 runs (12 atoms): from 7 s (400 k-points) to 9 s (120 k-points, spin-polarised, light settings) on 16 vCPUs (AMD EPYC), summing to 23 s.", "Our DFT code, r²SCAN relaxation (12 atoms, 160 k-points, 5 steps): 12 s on 16 vCPUs (AMD EPYC).", "Our DFT code, r²SCAN single point with band energies (12 atoms, 180 k-points, bands at 262 k-points): 14 s on 16 vCPUs (AMD EPYC).", "Together these used 14 vCPU-minutes."]}}